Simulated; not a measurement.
{"property": "core-level binding energies and their shifts (XPS)", "surface": "bare Ir(111)", "species": "GaCl3 (gallium trichloride), adsorbed whole. Its Ga is bonded to 1 Ir of the surface; 2 of its Cl are each bonded to 1 Ir of the surface.", "structure_from": "r²SCAN+rVV10 in our DFT code relaxed it, after a search with a learned potential. It's the lowest structure found in which the adsorbate stays whole, but the search also met a lower product of a reaction. In that functional it lies at -2.53 eV from the clean slab and the free adsorbate.", "series": ["Core levels after adsorption of compounds of Ga on bare Ir(111), changing the ligands", "Core levels after adsorption of the compounds MCl3 on bare Ir(111), changing the central atom M", "Core levels after adsorption of GaCl3 on the close-packed faces of bare metals, changing the metal"], "slab": "The slab was cut from the bulk crystal, with 4 atomic layers. The lowest 2 are held at the bulk's places. Here its cell has 64 Ir, Ga and 3 Cl in all, on 1.02 nm², which makes 0.98 of the added species per nm².", "definition": "A binding energy is the energy that takes one electron out of that atom's core shell, with the other electrons relaxed and the nuclei held, as in the main line of an X-ray photoelectron spectrum (XPS). It counts from the Fermi level. For a shift from a gas, the clean face's work function is added. A shift is this line less the other, so that a positive one is a higher binding energy. Its initial-state part is the change in the depth of the shell's Kohn–Sham level without a hole, and its final-state part is the rest, which is negative where the hole is better screened. Satellites, multiplets and vibrations are left out.", "method": "Plane-wave PAW DFT in VASP 6.6.1, in r²SCAN, RPBE and PBEsol, all on that one structure, with a cutoff of 450 eV, real-space projectors, Gaussian smearing of 0.15 eV, a shifted 3×3 mesh, and the Coulomb kernel cut off across the vacuum. The PAW files are Ir, Ga_d and Cl_GW. Each energy is the difference of two self-consistent total energies, with and without the hole (ΔSCF). The hole is spherical and has no spin, and the rest of the core is frozen. The runs have no spin. The electron goes to the Fermi level. Our own classical correction, for a charge and its mirror image with the calculated dipole, takes out the repulsion of the hole's periodic images. Charges are Bader's, from critic2, and count the hole's own. They're only a rough guide to a shift, since a hole makes its atom's basin swell, and the border between two atoms of one element moves easily. So a species' gain of Bader electrons overstates what the hole draws from the slab, most of all where its atom is bonded to the surface. A bond here is a distance within about 0.4 Å of the sum of two covalent radii.", "scale": "The calculation gives only differences, so each functional is made to match one measured line of each element, which no shift depends on: Ga 2p3/2 at 1116.4 eV from the Fermi level in gallium (as given by the X-Ray Data Booklet); Cl 2p3/2 at 207.39 eV in HCl gas (as given by Beach, 1985); Ir 4f7/2 at 60.8 eV from the Fermi level in iridium (as given by the X-Ray Data Booklet).", "known_errors": "Our lab check was on faces of metals, clean and with atoms or small molecules. r²SCAN missed 19 measured shifts of the substrate's own top atoms by 0.07 eV on average, or 20% of their mean size (RPBE by 0.06 eV and PBEsol by 0.06 eV), and by 0.1 at most, and had the right sign in 15 of the 15 of 0.2 eV or more. It missed 34 binding energies by 0.20 eV on average, or 0.05% (RPBE by 0.26 eV and PBEsol by 0.27 eV), and by 0.7 at most. In a change of those from one species or surface to another it missed by 0.29 eV, or 23% of the changes' mean size. That met our own marks. It had no case like this one, with such a species on this sort of substrate, so these values' errors may be larger. The scale of Ga is set in a metallic crystal, and carries over to other materials less well. On such scales r²SCAN's binding energies of gases were off from measurements by -0.1 to +0.1 eV for Sn, -1.2 to -0.3 eV for Ti, -1.1 to -0.3 eV for Cr, +0.3 to +0.4 eV for Fe and +0.2 to +0.9 eV for Co (at most 0.3%), and no other element was tested. A distance between such a line and another element's has that error too, and shifts between like compounds should be surer. On the molecules by which we chose the PAW files, r²SCAN's shifts differed on average from those of all-electron PySCF, whose whole core relaxes, by 0.04 eV for Ga (2%; 4 molecules; 0.29 eV in the final-state part alone) and 0.09 eV for Cl (3%; 7 molecules; 0.03 eV in the final-state part alone). No all-electron calculation has tested the frozen core of Ir. In tests on Al, Cu or Ru, a line moved by 0.02 eV on average and 0.07 at most with the holes twice as far apart, at the same coverage (6 holes, in PBEsol); by 0.01 eV on average and 0.02 at most with a finer k-mesh (6 holes, in PBEsol); by 0.04 eV on average and 0.14 at most with a cutoff of 600 eV and exact projectors (6 holes, in r²SCAN). At the top of a tall species the holes' distance moved one by 0.11 eV. No thicker slab of a metal was tested. No shift of a surface species from a free molecule was checked against measurements, and such a one also has the error of the face's vacuum level. The lines are for this coverage, and include the field of the species in the other cells. In three PBEsol tests outside metals, a quarter of the coverage moved a line by 0.14 to 0.37 eV, or 14 to 27% of the species' change to the vacuum level. A line also depends on its structure: bonds 0.02 Å shorter moved one molecule's Hf 4f by 0.22 eV.", "substrate": {"about": "Its own lines are of a hole in a supercell of 64 atoms of the bulk crystal, at the slab's calculated lattice. The scales' crystals have lattices of their own, so even a pure metal's line can differ a little from the one that sets its scale.", "binding_energy_eV": {"Ir 4f7/2": {"r²SCAN": 60.81, "RPBE": 60.81, "PBEsol": 60.81}}, "clean_face's_work_function_eV": {"r²SCAN": 5.56, "RPBE": 5.35, "PBEsol": 5.64}, "work_function_with_the_species_in_r²SCAN_eV": 6.0}, "lines": [{"line": "Ga 2p3/2", "atom": "Ga1", "which_is": "Ga in GaCl3, bonded to 3 Cl, and to Ir of the surface", "atoms_like_it_with_itself": 1, "bond_lengths_ang": {"Cl": [2.13, 2.37, 2.37], "surface Ir": [2.41]}, "height_over_the_clean_face's_outermost_heavy_atom_ang": 2.4, "binding_energy_eV": {"r²SCAN": 1116.79, "RPBE": 1116.73, "PBEsol": 1116.68}, "in_r²SCAN": {"bader_charge_without_and_with_the_hole_e": [1.29, 1.37], "species'_gain_of_bader_electrons_with_the_hole": 0.85, "correction_for_the_hole's_images_already_included_eV": -0.02}}, {"line": "Cl 2p3/2", "atom": "Cl2", "which_is": "Cl in GaCl3, bonded to Ga, and to Ir of the surface", "atoms_like_it_with_itself": 2, "bond_lengths_ang": {"Ga": [2.37], "surface Ir": [2.43]}, "height_over_the_clean_face's_outermost_heavy_atom_ang": 2.5, "binding_energy_eV": {"r²SCAN": 198.05, "RPBE": 198.12, "PBEsol": 198.14}, "in_r²SCAN": {"bader_charge_without_and_with_the_hole_e": [-0.47, 0.01], "species'_gain_of_bader_electrons_with_the_hole": 0.62, "correction_for_the_hole's_images_already_included_eV": -0.02}}, {"line": "Cl 2p3/2", "atom": "Cl3", "which_is": "Cl in GaCl3, bonded to Ga", "atoms_like_it_with_itself": 1, "bond_lengths_ang": {"Ga": [2.13]}, "height_over_the_clean_face's_outermost_heavy_atom_ang": 4.2, "doubt": "The hole draws much of an electron from the slab, although it lies over 4 Å above the surface. That state may be weak in a spectrum, whose main line would then lie higher.", "binding_energy_eV": {"r²SCAN": 197.96, "RPBE": 198.05, "PBEsol": 198.0}, "in_r²SCAN": {"bader_charge_without_and_with_the_hole_e": [-0.55, 0.07], "species'_gain_of_bader_electrons_with_the_hole": 0.67, "correction_for_the_hole's_images_already_included_eV": -0.17}}, {"line": "Ir 4f7/2", "atom": "Ir4", "which_is": "surface Ir bonded to 9 Ir, and to Ga of the species", "atoms_like_it_with_itself": 1, "bond_lengths_ang": {"Ir": "2.69 to 2.78", "species Ga": [2.41]}, "height_over_the_clean_face's_outermost_heavy_atom_ang": 0.0, "binding_energy_eV": {"r²SCAN": 60.43, "RPBE": 60.43, "PBEsol": 60.43}, "shifts": [{"from": "the substrate's own line", "eV": {"r²SCAN": -0.38, "RPBE": -0.38, "PBEsol": -0.38}, "initial-state_part_in_r²SCAN_eV": -0.53, "final-state_part_in_r²SCAN_eV": 0.15}], "in_r²SCAN": {"bader_charge_without_and_with_the_hole_e": [-0.3, -0.45], "correction_for_the_hole's_images_already_included_eV": 0.0}}, {"line": "Ir 4f7/2", "atom": "Ir5", "which_is": "surface Ir bonded to 9 Ir, and to Cl of the species", "atoms_like_it_with_itself": 2, "bond_lengths_ang": {"Ir": "2.69 to 2.79", "species Cl": [2.43]}, "height_over_the_clean_face's_outermost_heavy_atom_ang": 0.1, "binding_energy_eV": {"r²SCAN": 60.6, "RPBE": 60.6, "PBEsol": 60.61}, "shifts": [{"from": "the substrate's own line", "eV": {"r²SCAN": -0.21, "RPBE": -0.21, "PBEsol": -0.19}, "initial-state_part_in_r²SCAN_eV": -0.27, "final-state_part_in_r²SCAN_eV": 0.06}], "in_r²SCAN": {"bader_charge_without_and_with_the_hole_e": [0.09, -0.07], "correction_for_the_hole's_images_already_included_eV": 0.0}}], "agreement_of_the_functionals": {"shifts_whose_sign_they_agree_on": 2, "shifts_whose_sign_they_disagree_on": 0, "their_mean_span": "0.01 eV, or 3% of the shifts' mean size"}, "clean_face's_top_atoms'_binding_energies_in_r²SCAN_eV": ["Ir bonded to 9 Ir, 0.0 Å deep: 60.34", "Ir bonded to 12 Ir, 2.2 Å deep: 60.96"], "structure": {"about": "In Å, with z along the outward normal. The atoms with lines are numbered, and the rest of the species and the slab's nearest atoms follow.", "cell_ang": [[10.844, 0.0, 0.0], [-5.422, 9.391, 0.0], [0.0, 0.0, 21.0]], "atoms": ["Ga1 0.00 0.00 0.00", "Cl2 1.66 -1.69 0.10", "Cl3 0.01 1.07 1.84", "Ir4 0.00 0.60 -2.33", "Ir5 -1.40 -1.80 -2.31", "Cl -1.68 -1.67 0.10", "Ir 1.40 -1.80 -2.31", "Ir 0.00 -1.00 -4.49", "Ir -1.35 -3.33 -4.53", "Ir -1.36 2.92 -2.38", "Ir 1.35 2.92 -2.38", "Ir -2.70 -1.00 -4.54", "Ir -2.72 -4.15 -2.39", "Ir -4.10 -1.78 -2.39", "Ir -1.35 1.34 -4.55", "Ir 1.35 1.34 -4.56", "Ir 2.73 0.60 -2.39", "Ir -2.74 0.60 -2.39", "Ir 0.00 -4.16 -2.39", "Ir -6.75 -1.78 -2.40"]}, "run_times": ["the ground state of a slab in VASP, in PBEsol and then RPBE and then r²SCAN (68 atoms): 2,340 s on 16 vCPUs (AMD EPYC).", "a core hole of a slab in VASP, in PBEsol and then RPBE and then r²SCAN, 5 runs (68 atoms): 1,834 to 2,715 s each on 16 vCPUs (AMD EPYC, Intel Xeon)."]}